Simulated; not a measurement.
{"film": "amorphous In–Zn oxide (In:Zn = 1:3)", "defect": "one H in an oxygen vacancy", "method": "Plane-wave PAW DFT in VASP 6.6.1, with the potentials In_d, Ga_d_GW, Zn, O and H, at 450 eV, in a periodic amorphous cell of about 72 metal atoms, made self-consistent at the one k-point (¼, ¼, ¼). Each run begins with a rough one in PBEsol, which in a charged cell gives a BRMIX warning, as it starts from neutral atoms. Every run is a single point at a structure that r²SCAN relaxed in our DFT code, in a cell that a learned potential had quenched. A defect's structure is a minimum from a search about one site. It needn't be the lowest there, nor its charge the stable one. The cell has one defect for about 100 O, and a uniform background cancels any charge. Its O are matched to the perfect film's by the least movement, which also names any vacant site, and a distance from the defect is from the nearest of that site and its H. r²SCAN and LAK are meta-GGAs, and HSE06 is a screened hybrid. A shift is a core electron's binding energy, as XPS sees it, less its element's mean in the perfect cell. An initial-state shift has no hole, and is that of the depth of r²SCAN's 1s level, for the metals too. A shift with the hole comes from the cost in total energy of taking an electron from one atom's O 1s, In 3d, Ga 2p or Zn 2p shell and out of the cell, while the valence electrons relax, without spin, and the atoms and the other core electrons are held. That cost less the 1s level's depth is set against its mean over eight O, or two atoms of that metal, drawn at random from the perfect cell, and the difference is added to the initial-state shift. A defect's cell is aligned with the perfect one on the levels of the half of the atoms that lie furthest from the defect. The atoms described are any hydroxyl's O, the nearest metal to any H on metal and, where electrons are trapped, the nearby metal or pair of metals whose spheres gain most s electrons in r²SCAN. Beside an H, those must also match the metals that hold the electrons in our DFT code. If that leaves no O or no metal, the most changed one is added, which is that within 4 Å whose 1s level the defect moves most, up or down. In, Ga and Zn count as bonded to O within 2.65, 2.35 and 2.5 Å, and to H within 2.45, 2.2 and 2.25, and H to O within 1.3.", "film's_making": "The film is modelled by 7 cubic, periodic and stoichiometric cells of 153 atoms, with no surface and no hydrogen of their own. A learned potential cooled each from a melt, at 30 K/ps from 1,900 to 700 K, at no pressure. Most compositions were cooled more slowly, but those like this one then tend to crystallise. 3 more of this film's cells were dropped for beginning to crystallise. r²SCAN relaxed the cells to zero pressure, though a cube keeps a shear stress of about 1 GPa, and aged them: it put a vacancy (neutral, and +2) or a proton at each O, or a hydride beside each metal atom, relaxed, undid that and relaxed again, and kept any form that was over 0.04 eV lower with no O–O or metal–metal bond. A wider search can still find lower ones. A sputtered or ALD film isn't made so, and its structure may differ.", "known_errors": "An initial-state shift can have the wrong sign beside a defect: in our first 450 or so defects, r²SCAN's hole added 0.4 to 1.0 eV at a hydroxyl, and took 0.3 to 1.0 eV from a metal with trapped electrons, 0.2 ± 0.1 from a hydride's metal and 0.1 ± 0.2 from an O beside a vacancy. Beside a charged defect that was alone, with no free carriers, the shifts would be roughly 0.2 eV higher for each positive charge and lower for each negative one, which can be 100% of them, and that isn't added. The few drawn atoms leave the zero of the shifts with a hole unsure by about 0.04 eV, or 8% of a shift of 0.5 eV. In five defects' cells, a cutoff of 600 eV or four k-points moved r²SCAN's shifts by at most 0.01 eV, or 2% of their mean size. Between gases, such shifts were within about 5% of those of PySCF with all electrons, though each metal had only two or three gases. No larger cell was tried, and no second code has repeated a film.", "lab_check": "Against hydroxyls' measured O 1s shifts in eight crystalline hydroxides and oxyhydroxides, r²SCAN's were 14% (0.16 eV) off on average, mostly too small, which passes our bar of 25%. LAK's and HSE06's were 12% off. In amorphous InGaZnO₄, ZnGa₂O₄ and ZnAl₂O₄, seven separations of O 1s from a metal's line, less the same in that metal's own oxide, were 92% (0.23 eV) off in r²SCAN, which misses that bar, though the sources themselves scatter by 0.1 to 0.3 eV. The shifts of metal–metal bonds in GaSe and InSe had the right sign and were 33% too small, but are too few for a test. No shift at a vacancy or a hydride was checked.", "series": "XPS shifts: single H atoms in oxygen vacancies in amorphous In–Zn oxide (In:Zn = 1:3)", "cell": {"name": "cell 3, site 134", "atoms_with_no_defect": "In18 Zn54 O81", "side_Å": 12.39, "film's_density_g/cm³": 6.03}, "charge": "+1", "hydrogen_is": "H on metal", "metals_about_the_vacant_site_in_the_perfect_film": "InZn3", "atoms_within_4_Å_of_the_defect_or_described_below,_by_their_numbers_in_this_cell,_xyz_in_Å": "the vacant site: 0.45 -0.30 0.12; H 152: 0.00 0.00 0.00; Zn 48: 0.87 1.13 -1.00; In 12: -0.98 -0.02 1.58; Zn 51: 0.65 -1.89 -1.58; O 104: 1.47 -0.31 -2.16; O 82: 2.05 1.69 0.47; O 143: -0.61 -2.27 1.45; O 80: -2.37 1.09 0.31; Zn 50: 2.91 0.07 1.40; O 147: 1.92 -0.64 2.80; Zn 57: 0.98 -3.28 1.04; O 105: -0.06 1.42 2.89; O 151: 1.93 -3.10 -0.77; O 136: 3.78 -0.47 -0.23; O 97: 0.49 2.90 -1.75; O 115: -0.84 -2.98 -1.59; Zn 42: 1.47 2.25 2.20; Zn 68: -2.10 2.66 -0.82; Zn 45: -1.96 -2.92 0.09; Zn 61: -3.39 -0.03 -1.20; Zn 55: -1.48 0.47 -3.48; O 98: -3.42 -1.69 0.03; O 120: -2.40 -0.47 3.03; Zn 41: 3.41 -0.70 -2.45; O 74: -2.64 1.69 -2.39", "atoms": [{"line": "O 1s of atom 147", "is": "the most changed O within 4 Å", "neighbours_(and_how_many_O_each_metal_has)": "Zn at 1.86 Å (4 O), Zn at 1.91 Å (4 O), Zn at 1.98 Å (4 O)", "from_the_defect_Å": 3.08, "in_the_perfect_film": "Zn at 1.91 Å (3 O), Zn at 2.01 Å (4 O), Zn at 2.08 Å (4 O), Zn at 2.11 Å (4 O), Zn at 2.47 Å (5 O)", "moved_from_there_Å": 0.37, "initial-state_shift_in_r²SCAN_eV": -0.4, "of_which_the_change_from_the_perfect_film_eV": -0.51, "shift_with_the_hole_eV": {"r²SCAN": -0.46, "LAK": -0.47, "HSE06": -0.5}}, {"line": "Zn 2p of atom 48", "is": "the nearest metal to an H on metal", "neighbours": "O at 1.94, 1.96 and 1.97 Å; H at 1.74 Å; nearest metal Zn at 3.03 Å", "from_the_defect_Å": 1.74, "in_the_perfect_film": "O at 1.94, 1.96, 1.99 and 2.03 Å; nearest metal Zn at 2.90 Å", "moved_from_there_Å": 0.16, "initial-state_shift_in_r²SCAN_eV": 0.8, "of_which_the_change_from_the_perfect_film_eV": 0.51, "shift_with_the_hole_eV": {"r²SCAN": 0.45, "LAK": 0.39, "HSE06": 0.49}}], "other_atoms_within_4_Å": {"columns": "the atom (and its neighbours), its distance from the defect in Å, its initial-state shift in r²SCAN, and the change in that from the perfect film, in eV", "rows": ["In 12 (4 O and 1 H, was 5 O) 1.86 0.48 0.38", "Zn 51 (3 O, was 4 O) 2.33 0.79 0.71", "O 104 (Zn4) 2.49 0.33 0.48", "O 82 (Zn4) 2.58 0.48 0.30", "O 143 (InZn3) 2.60 0.48 0.19", "O 80 (In2Zn2) 2.63 -0.01 -0.07", "Zn 50 (4 O, was 3 O) 2.80 0.57 -0.30", "Zn 57 (4 O) 3.16 0.32 0.01", "O 105 (In2Zn2) 3.22 0.27 0.28", "O 151 (InZn4) 3.29 0.01 0.08", "O 136 (In2Zn2) 3.35 0.07 -0.12", "O 97 (Zn4) 3.42 0.17 0.25", "O 115 (Zn4) 3.43 0.07 0.15", "Zn 42 (4 O) 3.45 0.63 0.30", "Zn 68 (4 O) 3.49 0.31 0.06", "Zn 45 (4 O) 3.51 -0.09 0.01", "Zn 61 (5 O) 3.60 -0.25 -0.08", "Zn 55 (4 O) 3.81 0.70 0.11", "O 98 (Zn4) 3.81 -0.03 -0.03", "O 120 (In2Zn) 3.89 -0.21 0.04", "Zn 41 (5 O) 3.94 -0.16 0.10", "O 74 (InZn3) 3.94 0.02 0.01"]}, "initial-state_shifts_in_r²SCAN_of_the_cell's_80_O": {"mean_change_from_the_perfect_film_of_the_13_within_4_Å_eV": 0.08, "greatest_eV": {"here": 0.72, "at_the_same_sites_in_the_perfect_film": 0.59}, "number_over_+0.8_eV": {"here": 0, "at_the_same_sites_in_the_perfect_film": 0}}, "rough_addition_to_the_shifts_beside_the_defect_if_it_were_alone,_with_no_background_or_free_carriers,_as_a_point_charge_in_the_film's_calculated_static_permittivity_eV": 0.2, "mean_seconds_for_one_hole_on_16_vCPUs,_with_the_last_two_starting_from_r²SCAN's_orbitals": {"the start in PBEsol": 172, "r²SCAN": 288, "LAK": 440, "HSE06": 1895}, "run_times": ["r²SCAN ground state, with core levels and field gradients, in VASP, 2 runs (153 atoms): 362 to 515 s each on 16 vCPUs (AMD EPYC, Intel Xeon).", "single points with a core hole in r²SCAN, then LAK, then HSE06, in VASP, 2 runs (153 atoms): 2,532 to 3,063 s each on 16 vCPUs (AMD EPYC, Intel Xeon).", "LAK ground state, with core levels and field gradients, in VASP (153 atoms): 544 s on 16 vCPUs (AMD EPYC).", "HSE06 ground state, with core levels and field gradients, in VASP (153 atoms): 2,401 s on 16 vCPUs (Intel Xeon)."]}